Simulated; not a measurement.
{"conductor": "NbP (TaAs type)", "space_group": "I4_1md (109)", "shape": "a free-standing wire along [110]", "atoms_in_the_bare_cut's_repeat": "Nb2P2", "nominal_diameter_nm_at_r²SCAN's_lattice": 0.42, "series": ["The wires of NbP (TaAs type) along [110]"], "about": "The ballistic conductance counts the channels that are open along the current, with the atoms at rest. It's the most that this perfect periodic structure could pass, with ideal contacts, and isn't a resistivity: a real line conducts far less once it's longer than a mean free path, and roughness can scatter its surface's states most.", "method": "Plane-wave PAW DFT in VASP, in r²SCAN, PBEsol and RPBE, at 450 eV, with the datasets P and Nb_pv, about 11 Å of vacuum and no dipole correction. The structure is r²SCAN's, and in PBEsol and RPBE it's scaled evenly to that method's own bulk volume, without being relaxed again. The self-consistent run, which gives the work function, has a Gaussian smearing of 0.06 eV, and k-points that span 60 Å or more. In its fixed potential we took the bands and their slopes at 80 k-points in r²SCAN, on a mesh that is 10 times as fine near the Fermi level. Our own script then continued each level linearly across its cell of that mesh, found the chemical potential at 300 K, and averaged the number of open channels over the electrons' energies. The bulk's values are calculated likewise, along the same direction, with our tests' finer mesh and shorter step, which may still leave them a few per cent too high. The nominal diameter and cross-section are those of a cylinder that holds the conductor's atoms at the bulk's mean volume for an atom. The excess energy is at 0 K, over as much of the bulk crystal as its atoms make. 1 fΩ m² is 10⁻¹⁵ Ω m², and one quantum is 77.5 µS.", "structure_found_by": "Of the round cuts of about this diameter through the crystal, we took the one that breaks the fewest bonds for its girth and keeps near the formula, by a count of bonds and not by DFT. It keeps r²SCAN's bulk lattice along its axis, in the shortest repeat. PBEsol relaxed all its atoms, both as cut and from a shaken start with no symmetry. The shaken one ended no lower, to within 4 meV, so r²SCAN then relaxed the other. Longer repeats and other packings weren't searched, so it needn't be the lowest form, and a real wire might reconstruct or break up. r²SCAN's relaxation has 0.1 eV of smearing, and k-points that span 40 Å or more. With those it also tried a start with parallel moments and one with mixed signs. The cell is 0.417 eV lower with moments, so it was relaxed again with them, and the other methods start from those. Each method's final run also started from larger moments, whose state is taken, with no further relaxation, if it's over 3 meV lower. r²SCAN was also searched again with its final run's settings, from parallel and mixed moments, and the lowest settled state is taken if it's over 3 meV lower, in that method alone and with no further relaxation. Another magnetic order may be lower still.", "tests": "Our sums gave free electrons' exact conductance within 1% in one, two and three dimensions, but they can miscount at a node or a small gap, usually upwards, unless the mesh there is very fine. Several metals' bulk conductances are within about 1% of those that a second code, our DFT code, gave by another method, and CoSi's and CuAl2's within 3%. A finer mesh moved most tested bulks' by at most about 1%. In six wires, of Cu, Ru, Mo, NiAl, CoSi and NbAs, a cutoff of 600 eV, 5 Å more vacuum or denser k-points in the self-consistent run moved r²SCAN's conductance by at most 1.3%, its excess energy by 0.2% and its work function by 0.09 eV (2%). Two other settings matter more. ", "lab_check": "The conductance hasn't been checked against measurements. The work functions missed our check, on 24 clean faces of ten elements, in films of 1.5 nm or more, against Derry, Kern and Worth's recommended values (as arXiv:1902.07811 quotes them). On average r²SCAN's were 0.28 eV (5.9%) off, PBEsol's 0.20 eV (4.2%) and RPBE's 0.41 eV (8.7%), mostly too low, where our mark was 5%. Their changes between faces were 38 to 43% off, against a mark of 35%, though about 89% had the right sign.", "doubts": ["Some of these results are doubtful; see the notes after them."], "results": {"r²SCAN": {"ballistic_conductance_along": {"[110]": {"in_quanta_of_2e2_over_h": 1.5, "per_area_of_the_cross_section_per_fOhm_m2": 0.856, "the_bulk's_per_fOhm_m2": 0.0623, "over_the_bulk's": 13.7, "quanta_with_the_chemical_potential_shifted_by_eV": {"-0.2": 1.49, "-0.1": 1.5, "+0.1": 1.53, "+0.2": 1.99}, "percent_in_the_up_spin": 67, "conductivity_over_the_bulk's_if_all_states_had_one_lifetime": 27.4}}, "density_of_states_at_the_chemical_potential_per_eV_and_atom_of_the_conductor": 0.242, "the_bulk's_density_of_states": 0.0444, "work_function_eV": 4.39, "excess_energy_eV_per_atom": 1.864, "excess_energy_per_nominal_surface_J_m2": 1.93, "moments_in_the_atoms'_spheres_muB": {"least": -0.74, "most": 1.16, "sum": 0.41}}, "PBEsol": {"lengths_scaled_by": 0.9912, "ballistic_conductance_along": {"[110]": {"in_quanta_of_2e2_over_h": 1.85, "per_area_of_the_cross_section_per_fOhm_m2": 1.07, "the_bulk's_per_fOhm_m2": 0.0672, "over_the_bulk's": 15.9, "quanta_with_the_chemical_potential_shifted_by_eV": {"-0.2": 1.83, "-0.1": 1.53, "+0.1": 2.13, "+0.2": 2.1}, "percent_in_the_up_spin": 54, "conductivity_over_the_bulk's_if_all_states_had_one_lifetime": 23.6}}, "density_of_states_at_the_chemical_potential_per_eV_and_atom_of_the_conductor": 0.71, "the_bulk's_density_of_states": 0.0478, "work_function_eV": 4.45, "excess_energy_eV_per_atom": 2.143, "excess_energy_per_nominal_surface_J_m2": 2.26, "moments_in_the_atoms'_spheres_muB": {"least": -0.68, "most": 0.94, "sum": 0.26}}, "RPBE": {"lengths_scaled_by": 1.0047, "ballistic_conductance_along": {"[110]": {"in_quanta_of_2e2_over_h": 1.68, "per_area_of_the_cross_section_per_fOhm_m2": 0.946, "the_bulk's_per_fOhm_m2": 0.0644, "over_the_bulk's": 14.7, "quanta_with_the_chemical_potential_shifted_by_eV": {"-0.2": 1.49, "-0.1": 1.5, "+0.1": 2.12, "+0.2": 2.13}, "percent_in_the_up_spin": 60, "conductivity_over_the_bulk's_if_all_states_had_one_lifetime": 25.3}}, "density_of_states_at_the_chemical_potential_per_eV_and_atom_of_the_conductor": 0.546, "the_bulk's_density_of_states": 0.0503, "work_function_eV": 4.28, "excess_energy_eV_per_atom": 1.653, "excess_energy_per_nominal_surface_J_m2": 1.7, "moments_in_the_atoms'_spheres_muB": {"least": -0.73, "most": 1.06, "sum": 0.33}}, "PBEsol+SOC": {"no_result": "It's magnetic in PBEsol, and we added spin–orbit coupling only where there are no moments."}}, "agreement_on_the_conductance_per_area": {"[110]": {"range_across_methods_as_percent_of_their_mean": 23, "it_is": "above the bulk's in every method"}}, "inside_the_wire": {"about": "In r²SCAN. The shares of the conductance along [110] weigh each state by its projections on the atoms' spheres, which favour d orbitals.", "a_bond_joins_atoms_of_the_ideal_cut_within_A": 3.06, "percent_of_the_bulk's_bonds_lost": 50, "mean_change_in_a_bond's_length_percent": -4.7, "widest_distance_across_between_nuclei_A": 2.9, "percent_of_atoms_that_lost_a_bond": 100, "percent_of_the_conductance_on_those": 100}, "structure_in_r²SCAN": {"repeat_A": [[4.7377, 0.0, 0.0]], "currents'_directions": {"[110]": [1.0, 0.0, 0.0]}, "atoms_A": [["Nb", 3.553, 2.505, 6.109], ["P", 1.184, 1.93, 5.697], ["Nb", 1.184, 4.298, 5.968], ["P", 3.553, 4.867, 5.782]], "their_moments_muB": [-0.82, 0.0, 1.11, -0.01]}, "notes_on_the_results": {"doubts": ["The density hadn't fully settled in the relaxation's last step, so the structure and the moments that are listed with it are less sure.", "It has moments in r²SCAN, unlike the bulk in these runs. r²SCAN tends to overestimate a metal's moments, so they may be too large or spurious."]}, "run_times": ["r²SCAN relaxation of a bulk crystal, in VASP, 2 runs (4 atoms): 45 to 303 s each on 16 vCPUs (AMD EPYC, Intel Xeon).", "r²SCAN bands of a bulk crystal, in VASP (4 atoms): 7,764 s on 32 vCPUs (AMD EPYC).", "PBEsol relaxation of a bulk crystal, in VASP, 2 runs (4 atoms): 20 to 93 s each on 16 vCPUs (AMD EPYC).", "PBEsol bands of a bulk crystal, in VASP (4 atoms): 2,304 s on 32 vCPUs (AMD EPYC).", "RPBE relaxation of a bulk crystal, in VASP, 2 runs (4 atoms): 23 to 115 s each on 16 vCPUs (AMD EPYC).", "RPBE bands of a bulk crystal, in VASP (4 atoms): 3,705 s on 32 vCPUs (AMD EPYC).", "PBEsol bands with spin–orbit coupling of a bulk crystal, in VASP (4 atoms): 16,345 s on 32 vCPUs (Intel Xeon).", "PBEsol relaxation of a wire, in VASP, 2 runs (4 atoms): 48 to 64 s each on 16 vCPUs (AMD EPYC).", "r²SCAN relaxation of a wire, in VASP, 2 runs (4 atoms): 67 to 417 s each on 16 vCPUs (AMD EPYC).", "r²SCAN single point of a wire, in VASP, 5 runs (4 atoms): 98 to 315 s each on 16 vCPUs (AMD EPYC, Intel Xeon).", "r²SCAN relaxation of a wire, in VASP, which ended unfinished, 2 runs (4 atoms): 372 to 491 s each on 16 vCPUs (AMD EPYC).", "r²SCAN bands of a wire, in VASP (4 atoms): 540 s on 16 vCPUs (AMD EPYC).", "r²SCAN single point of a bulk crystal, in VASP (4 atoms): 322 s on 16 vCPUs (AMD EPYC).", "PBEsol bands of a wire, in VASP (4 atoms): 197 s on 16 vCPUs (AMD EPYC).", "PBEsol single point of a wire, in VASP (4 atoms): 30 s on 16 vCPUs (AMD EPYC).", "PBEsol single point of a bulk crystal, in VASP (4 atoms): 121 s on 16 vCPUs (AMD EPYC).", "RPBE bands of a wire, in VASP (4 atoms): 286 s on 16 vCPUs (AMD EPYC).", "RPBE single point of a wire, in VASP (4 atoms): 33 s on 16 vCPUs (AMD EPYC).", "RPBE single point of a bulk crystal, in VASP (4 atoms): 82 s on 16 vCPUs (Intel Xeon)."]}